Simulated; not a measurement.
{"material": "amorphous Zr₇₇Si₂₃ oxide", "family": "amorphous high-κ oxides", "design": {"base": "Zr", "second": "Si", "second_percent": 23, "third": null, "third_percent": 0, "fourth": null, "fourth_percent": 0, "nitrogen": 0}, "nominal_atomic_percent": {"O": 66.67, "Si": 7.67, "Zr": 25.67}, "method": "One cell of this glass, which learned potentials quenched from the melt and DFT then relaxed. One cell's values scatter about the glass's. Springs kept the hot anions from pairing. So fast a quench leaves more disorder than a real glass has, and the composition may really crystallise or unmix. VASP then calculated the cells in r²SCAN+rVV10 at one k-point, without spin. A cell counts as relaxed if no force is over 0.15 eV/Å. A learned potential proposes how the ions follow a strain or a field, and directions in which it slides are pinned. That can leave one cell's modulus a fifth too high. The moduli are Voigt's averages, an upper bound. Neighbours are counted within 1.32 times the cation's usual distance to its three nearest anions, and their means are over the cations. The mean bond length averages each kind of bond's median. The formation energy is from the elements' crystals and molecules, whose runs had their own cutoff and k-meshes, with no correction. The electrons' responses are plain r²SCAN's. The spectrum is of independent electrons on a finer mesh, with the empty bands raised by HSE06's shift. Tauc's line is fitted where α is 30,000 to 200,000 per cm, and no gap is given where it ends well below the cells' lowest transitions. The index is at 633 nm, from ε∞ in a finite field, with that spectrum's dispersion.", "check_against_measurements": {"summary": "Against measurements on dense films and bulk glasses of oxides and oxynitrides, this method's mean error, and its root-mean-square error in a change, were: density 1% low and 5% (45 cases); Young's modulus 18% low and 21% (29 cases); index 1% high and 3% (34 cases); dielectric constant κ 3% low and 37% (76 cases); Tauc gap 13% low and 23% (31 cases, and 1 with no value). Over amorphous materials of all sorts, they were 1% high and 2% for 50 bond lengths, and 1% high and 13% for 53 coordination numbers. No formation energy or thermal conductivity was compared.", "properties": {"density": {"bar": "met", "least_change_taken_as_resolved": "12%"}, "Young's modulus": {"bar": "missed, with an error in a change of 21% (23% among films), against a bar of 11% and 64% for predicting no change", "least_change_taken_as_resolved": "26%"}, "refractive index": {"bar": "missed, with an error in a change of 4.1% among films, against a bar of 3.5% and 19% for predicting no change", "least_change_taken_as_resolved": "7%"}, "dielectric constant κ": {"bar": "missed, with an error in a change of 37% (45% among films), against a bar of 15% and 90% for predicting no change", "least_change_taken_as_resolved": "57%"}, "Tauc gap": {"bar": "missed, with an error in a change of 23%, against a bar of 9% and 39% for predicting no change", "least_change_taken_as_resolved": "26%"}, "mean bond length": {"bar": "missed, with an error in a change of 2.7% among films, against a bar of 2% and 22% for predicting no change", "least_change_taken_as_resolved": "4%"}, "mean coordination number": {"bar": "missed, with an error in a change of 13% (15% among films), against a bar of 10% and 69% for predicting no change", "least_change_taken_as_resolved": "17%"}}}, "known_limit": "In the comparison with measurements, five of nine films with much La or Zr had a calculated κ of 1.6 to 1.8 times the measured one, though two of LaLuO₃ had a third too little. So a rise in κ that comes from adding either may not be real.", "atoms_in_the_cell": {"O": 68, "Si": 8, "Zr": 26}, "density_g_per_cm3": 4.666, "youngs_modulus_gpa": 129.367, "mean_coordination": 5.647, "mean_bond_length_angstrom": 2.031, "formation_energy_ev_per_atom": -3.487, "bulk_modulus_gpa": 116.249, "shear_modulus_gpa": 49.207, "failures": [], "structure_from_the_learned_potential": {"cubic_cell_side_angstrom": 10.946, "positions_angstrom": {"O": [[4.249, 0.01, 4.576], [3.368, 6.833, 0.694], [4.829, 3.085, 4.148], [3.114, 9.531, 1.308], [2.42, 7.381, 8.568], [4.728, 6.082, 4.709], [5.705, 8.086, 6.222], [10.096, 2.813, 9.361], [6.412, 7.35, 0.759], [5.866, 6.912, 8.851], [8.028, 9.76, 1.123], [7.253, 9.151, 8.769], [3.466, 4.357, 1.956], [10.49, 10.615, 9.316], [5.084, 5.062, 10.802], [4.055, 5.093, 8.321], [7.359, 3.643, 8.563], [6.383, 4.996, 2.178], [3.103, 1.416, 6.446], [1.807, 3.282, 3.804], [1.759, 6.598, 5.976], [2.672, 3.741, 10.081], [8.666, 6.422, 2.109], [5.308, 10.773, 1.58], [3.186, 9.526, 7.21], [5.279, 2.916, 7.285], [0.682, 10.587, 1.551], [6.026, 0.089, 10.036], [0.868, 8.01, 2.04], [8.418, 3.869, 4.084], [1.263, 5.379, 0.842], [0.42, 2.65, 0.916], [2.832, 3.959, 6.099], [0.861, 10.85, 7.093], [9.25, 10.831, 4.978], [7.521, 2.0, 10.388], [6.689, 5.588, 6.271], [9.228, 8.539, 3.668], [4.54, 2.08, 9.619], [1.316, 2.596, 8.008], [2.502, 0.088, 9.625], [8.415, 1.156, 7.754], [2.533, 6.202, 3.172], [8.667, 6.739, 8.266], [1.022, 8.91, 10.627], [5.697, 0.197, 7.211], [7.507, 5.511, 10.571], [10.101, 5.186, 10.56], [2.717, 8.861, 4.089], [1.536, 0.818, 4.328], [7.69, 1.429, 2.83], [5.841, 2.466, 1.373], [10.826, 6.014, 3.296], [9.362, 0.924, 0.776], [9.464, 7.987, 0.036], [0.125, 7.717, 7.708], [0.38, 9.096, 5.073], [10.324, 1.946, 3.06], [10.397, 2.287, 6.034], [3.113, 1.523, 1.246], [7.272, 6.894, 4.256], [9.821, 6.262, 5.875], [8.796, 3.437, 1.323], [9.03, 8.676, 6.374], [5.917, 8.678, 3.301], [4.326, 8.906, 9.655], [6.965, 1.991, 5.15], [0.976, 5.238, 8.263]], "Si": [[9.69, 9.31, 5.019], [6.043, 6.772, 5.329], [6.314, 5.7, 0.747], [9.882, 2.277, 1.531], [2.646, 5.729, 1.609], [1.374, 6.619, 7.559], [1.544, 9.226, 1.19], [9.582, 7.321, 7.079]], "Zr": [[1.523, 1.738, 2.479], [6.049, 4.988, 7.976], [6.636, 3.184, 3.125], [4.004, 6.793, 9.736], [3.471, 4.611, 4.293], [7.73, 7.61, 9.811], [6.622, 1.578, 8.592], [2.315, 10.299, 5.58], [7.107, 0.715, 0.979], [3.31, 3.107, 8.153], [10.357, 1.284, 7.973], [8.968, 5.758, 4.117], [10.461, 6.492, 1.181], [8.917, 1.762, 4.668], [5.468, 9.214, 7.852], [5.099, 1.524, 5.697], [8.527, 3.779, 10.242], [7.601, 8.191, 2.419], [1.476, 2.442, 5.697], [10.051, 10.04, 0.195], [4.161, 10.783, 10.725], [1.176, 7.386, 4.189], [1.611, 9.646, 8.648], [4.348, 9.692, 3.039], [0.713, 4.048, 9.865], [4.177, 3.118, 0.448]]}}, "structure_relaxed_by_dft": {"cubic_cell_side_angstrom": 10.945, "positions_angstrom": {"O": [[4.251, 0.013, 4.578], [3.375, 6.842, 0.705], [4.822, 3.085, 4.159], [3.112, 9.541, 1.308], [2.42, 7.41, 8.554], [4.73, 6.083, 4.688], [5.718, 8.092, 6.201], [10.106, 2.798, 9.379], [6.403, 7.35, 0.755], [5.844, 6.929, 8.844], [8.031, 9.749, 1.111], [7.236, 9.154, 8.768], [3.464, 4.35, 1.957], [10.51, 10.612, 9.311], [5.075, 5.06, 10.796], [4.052, 5.104, 8.332], [7.385, 3.64, 8.533], [6.38, 4.987, 2.175], [3.104, 1.411, 6.455], [1.799, 3.287, 3.811], [1.759, 6.599, 5.976], [2.68, 3.741, 10.089], [8.653, 6.431, 2.099], [5.319, 10.758, 1.575], [3.212, 9.532, 7.204], [5.284, 2.921, 7.295], [0.683, 10.594, 1.555], [6.034, 0.096, 10.041], [0.863, 8.01, 2.039], [8.416, 3.859, 4.08], [1.266, 5.387, 0.835], [0.433, 2.656, 0.916], [2.837, 3.955, 6.116], [0.873, 10.838, 7.088], [9.255, 10.837, 4.987], [7.509, 2.024, 10.397], [6.674, 5.589, 6.278], [9.229, 8.546, 3.667], [4.537, 2.074, 9.623], [1.317, 2.586, 8.004], [2.497, 0.107, 9.628], [8.417, 1.152, 7.769], [2.524, 6.192, 3.177], [8.642, 6.733, 8.269], [1.031, 8.907, 10.628], [5.695, 0.2, 7.217], [7.49, 5.512, 10.551], [10.094, 5.189, 10.549], [2.711, 8.861, 4.079], [1.545, 0.819, 4.332], [7.711, 1.44, 2.819], [5.835, 2.452, 1.384], [10.82, 6.019, 3.284], [9.365, 0.925, 0.764], [9.476, 7.984, 0.016], [0.111, 7.695, 7.718], [0.381, 9.095, 5.079], [10.33, 1.937, 3.054], [10.401, 2.28, 6.041], [3.124, 1.515, 1.254], [7.278, 6.884, 4.25], [9.812, 6.241, 5.878], [8.811, 3.449, 1.315], [9.026, 8.662, 6.372], [5.916, 8.681, 3.318], [4.309, 8.918, 9.656], [6.954, 1.97, 5.126], [1.007, 5.237, 8.288]], "Si": [[9.689, 9.312, 5.025], [6.043, 6.769, 5.318], [6.308, 5.698, 0.745], [9.884, 2.276, 1.524], [2.649, 5.729, 1.613], [1.378, 6.617, 7.562], [1.545, 9.227, 1.195], [9.569, 7.304, 7.082]], "Zr": [[1.528, 1.736, 2.485], [6.056, 4.992, 7.993], [6.629, 3.175, 3.131], [3.991, 6.795, 9.736], [3.463, 4.607, 4.298], [7.72, 7.626, 9.819], [6.621, 1.58, 8.596], [2.308, 10.296, 5.584], [7.108, 0.714, 0.977], [3.305, 3.116, 8.153], [10.366, 1.28, 7.972], [8.973, 5.746, 4.109], [10.451, 6.491, 1.166], [8.918, 1.772, 4.668], [5.445, 9.206, 7.831], [5.091, 1.525, 5.703], [8.524, 3.784, 10.223], [7.594, 8.197, 2.426], [1.48, 2.441, 5.709], [10.053, 10.04, 0.19], [4.164, 10.785, 10.721], [1.174, 7.392, 4.184], [1.627, 9.646, 8.659], [4.345, 9.7, 3.04], [0.718, 4.041, 9.889], [4.182, 3.111, 0.447]]}}, "run_times": ["melt and quench on the learned potential PET-MAD-S 1.6 (with VASP's single points, to correct its pressure), 6 runs (99 to 102 atoms): 4,389 to 7,127 s each on 4 vCPUs (AMD EPYC, Intel Xeon).", "r²SCAN+rVV10 relaxation in VASP, 6 runs (99 to 102 atoms): 283 to 788 s each on 16 vCPUs (AMD EPYC, Intel Xeon).", "r²SCAN response to a field in VASP, 4 runs (99 to 102 atoms): 1,019 to 4,152 s each on 16 vCPUs (AMD EPYC, Intel Xeon).", "r²SCAN+rVV10 force constants in VASP, 4 runs (99 to 102 atoms): 545 to 975 s each on 16 vCPUs (AMD EPYC).", "r²SCAN+rVV10 elastic constants in VASP, 6 runs (99 to 102 atoms): 671 to 5,325 s each on 16 vCPUs (AMD EPYC, Intel Xeon).", "HSE06 levels in VASP, 4 runs (99 to 102 atoms): 282 to 340 s each on 16 vCPUs (AMD EPYC).", "r²SCAN optical spectrum in VASP, 4 runs (99 to 102 atoms): 552 to 1,048 s each on 16 vCPUs (AMD EPYC, Intel Xeon)."]}